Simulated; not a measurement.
{"formula": "Ca3AgIn3Sn2", "space_group": "P-62m", "property": "electric field gradients and quadrupole couplings", "method": {"name": "r²SCAN", "program": "dft", "known_error": "In our tests on 74 crystals, 83 quadrupole couplings of various elements lay typically 10% from the measured ones, and within 25% four times in five, though small ones can be far off."}, "notes": ["The gradients are for atoms at rest. Vzz is the tensor's principal value of largest size. A coupling is the size of eQVzz/h, for the isotope's tabulated quadrupole moment Q (Stone, IAEA, INDC(NDS)-0833, 2021).", "Spin–orbit coupling is left out, which can move the gradients at and beside In and Sn. In our tests it moved some heavy elements' by next to nothing, and Bi's in Bi₂Se₃ by over half."], "caution": "Some of these results are doubtful; see the notes after them.", "values": {"sites": {"Ca": {"Vzz_1e21_V_per_m2": -0.91, "asymmetry": 0.52, "isotope": "43Ca", "quadrupole_coupling_size_MHz": 0.894, "highest_NQR_line_MHz": 0.186}, "Ag": {"Vzz_1e21_V_per_m2": -1.75, "asymmetry": 0.0}, "In": {"Vzz_1e21_V_per_m2": -7.33, "asymmetry": 0.04, "Vzz_axis": "along c", "isotope": "115In", "quadrupole_coupling_size_MHz": 137, "highest_NQR_line_MHz": 22.8}, "Sn": {"Vzz_1e21_V_per_m2": -21.2, "asymmetry": 0.0}}}, "structure": {"cell": {"a": 7.67, "c": 4.628}, "sites": [["Ca", "3f", 0.4132, 0, 0], ["Ag", "1a", 0, 0, 0], ["In", "3g", 0.7617, 0, 0.5], ["Sn", "2d", "1/3", "2/3", 0.5]], "relaxed_in": "r²SCAN", "starting_structure": "a guess, made by putting other elements into a known structure and scaling its cell"}, "ground_state": {"method": "r²SCAN", "program": "dft", "energy_above_hull_meV_per_atom": 2, "magnetic_order": "none"}, "notes_on_the_results": {"notes": ["By Löwdin's projections, In's p orbital along the axis of Vzz holds 0.94 electrons, and the two across it 0.69 each on average. These counts move charge from anions to cations, so they compare only between sites with like neighbours, and to about 0.03 electron. In our tests such counts followed large changes of a gradient, but not always those of about 10%.", "At Ca, Ag and Sn, a coarser mesh of k-points may change the gradient by up to a quarter, or by 0.04 × 10²¹ V/m² where it is small."]}, "run_times": {"this_property": ["r²SCAN single point with electric field gradients (9 atoms, 2,178 k-points): 25 s on 16 vCPUs (AMD EPYC).", "r²SCAN single point with electric field gradients (9 atoms, 1,134 k-points): 39 s on 4 vCPUs (AMD EPYC).", "r²SCAN single point (9 atoms, 539 k-points): 36 s on 4 vCPUs (AMD EPYC).", "Together these used 12 vCPU-minutes."]}}